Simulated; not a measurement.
{"formula": "Cs2Ru(NO)Cl5·2H2O", "space_group": "P2_1/c", "property": "relaxed structure and formation energy", "method": {"name": "r²SCAN", "program": "dft", "known_error": "On oxides and halides in our tests, it missed measured formation enthalpies by 0.07 eV per atom and volumes by 1% on average. Its competing phases and elements may have used any of our builds. Put on one zero, their energies agreed within 0.13 meV per atom in nine of ten, but about one magnetic run in fifty ended in another state."}, "notes": ["The hull is built from a list of measured and predicted phases of these elements, in the same method. Most of those were relaxed by a learned potential and then loosely by DFT, which in a few left the potential's cell as it was.", "In our tests the cohesive energies of 22 transition metals missed by 0.4 eV per atom on average, and a compound carries its elements' errors in proportion.", "The formation energy leaves out zero-point energy, which matters with so much hydrogen.", "A label such as Cs1 counts that element's sites, in the structure's order.", "Our list of phases has no other structure of this formula, so none was compared.", "The gap in r²SCAN is typically 20 to 30% too narrow, by our tests."], "values": {"formation_energy_eV_per_atom": -1.242, "energy_above_hull_meV_per_atom": 15, "cohesive_energy_eV_per_atom": 3.54, "band_gap_eV": 2.27, "gap_is_direct": true, "least_direct_gap_eV": 2.27, "density_g_per_cm3": 3.07, "volume_Å3_per_atom": 20.65, "magnetic_order": "none", "dimensions_of_bonding": 3, "is_polar": false, "nearest_neighbours_Å": {"O–H": 0.97, "O–N": 1.14, "Ru–N": 1.71, "H–Cl": 2.07, "Ru–Cl": 2.38, "Cs–O": 3.05}, "neighbours": {"Cs1": "3 O (1 at 3.23, 1 at 3.73 and 1 at 3.92 Å) and 8 Cl at 3.51 to 3.77 Å [1 more O at 4.06 Å]", "Cs2": "2 O at 3.05 and 3.95 Å and 8 Cl at 3.45 to 4.16 Å [1 more O at 4.25 Å]", "Ru": "1 N at 1.71 Å, 1 O at 2.09 Å (N–Ru–O 177°) and 4 Cl (3 at 2.38 and 1 at 2.39 Å) [RuNOCl₄ octahedron, uneven bonds, angles 86 to 95°]", "O1": "2 H at 0.99 Å (106° apart), 1 Ru at 2.09 Å and 1 Cs at 3.73 Å", "O2": "2 H at 0.97 Å (103° apart) and 3 Cs (1 at 3.05, 1 at 3.23 and 1 at 3.92 Å, the nearest two 88° apart)", "O3": "1 N at 1.14 Å and 1 Cs at 3.95 Å", "N": "1 O at 1.14 Å and 1 Ru at 1.71 Å (O–N–Ru 179°)", "H1 and H2": "1 O at 0.99 Å, facing 1 Cl at 2.07 to 2.10 Å (O–H···Cl 164 to 165°)", "H3": "1 O at 0.97 Å, facing 1 Cl at 2.39 Å (O–H···Cl 175°)", "H4": "1 O at 0.97 Å, facing 1 Cl at 2.50 Å (O–H···Cl 150°)", "Cl1": "2 H at 2.07 and 2.10 Å (bonded to other atoms) and 4 Cs at 3.45 to 3.63 Å", "Cl2 and Cl3": "1 Ru at 2.38 to 2.39 Å and 3 Cs at 3.51 to 3.83 Å", "Cl4": "1 Ru at 2.38 Å and 4 Cs (3 at 3.54 to 3.67 and 1 at 4.16 Å)", "Cl5": "1 Ru at 2.38 Å and 2 Cs at 3.54 and 3.57 Å"}, "shortest_distances_of_other_pairs_Å": {"Cs–N": 3.98}, "lowest_mixture_of_other_formulas": [{"formula": "Cs2RuCl6", "space_group": "I4/mmm", "share_of_atoms": 0.45, "formation_energy_eV_per_atom": -1.549, "structure_is_by_analogy": true}, {"formula": "H2O", "space_group": "Cmc2_1", "share_of_atoms": 0.375, "formation_energy_eV_per_atom": -1.045, "structure_is_from": "the Materials Project"}, {"formula": "CsNO3", "space_group": "P3_1", "share_of_atoms": 0.062, "formation_energy_eV_per_atom": -1.072}, {"formula": "N2", "space_group": "Pa-3", "share_of_atoms": 0.05, "formation_energy_eV_per_atom": -0.016, "structure_is_from": "the Materials Project"}, {"formula": "RuO2", "space_group": "P4_2/mnm", "share_of_atoms": 0.037, "formation_energy_eV_per_atom": -1.193, "structure_is_from": "the Materials Project"}, {"formula": "CsCl", "space_group": "Pm-3m", "share_of_atoms": 0.025, "formation_energy_eV_per_atom": -2.248, "structure_is_from": "the Materials Project"}], "energy_above_that_mixture_meV_per_atom": 15}, "measured": ["Measured at an unlisted temperature: a = 11.748 Å, b = 6.973 Å, c = 16.204 Å and β = 103.90° (Zhurnal Neorganicheskoi Khimii 35, 1159, 1990; COD 1535972). The relaxed volume is 2.6% larger. In the measured cell, the relaxed fractional coordinates put every atom but H within 0.17 Å of its measured place, and every H within 0.38 Å. A measured place of H is often rough, above all where it was found with X-rays, which hardly see H and put it too near the atom that it is bonded to.", "Measured: volume 20.13 Å³/atom (diffraction)."], "structure": {"cell": {"a": 11.91, "b": 7.057, "c": 16.197, "beta": 103.85}, "sites": [["Cs", "4e", 0.047, 0.0374, 0.3404], ["Cs", "4e", 0.3402, 0.6523, 0.4168], ["Ru", "4e", 0.2931, 0.1587, 0.5971], ["O", "4e", 0.1415, 0.1935, 0.0436], ["O", "4e", 0.2304, 0.656, 0.7478], ["O", "4e", 0.4929, 0.5614, 0.1698], ["N", "4e", 0.4134, 0.0286, 0.6409], ["H", "4e", 0.0898, 0.1429, 0.078], ["H", "4e", 0.1271, 0.1158, 0.9911], ["H", "4e", 0.2195, 0.7734, 0.1951], ["H", "4e", 0.2561, 0.533, 0.733], ["Cl", "4e", 0.0516, 0.5318, 0.3816], ["Cl", "4e", 0.1794, 0.6214, 0.0594], ["Cl", "4e", 0.2335, 0.1801, 0.7269], ["Cl", "4e", 0.3313, 0.1617, 0.4593], ["Cl", "4e", 0.3888, 0.0439, 0.1253]], "relaxed_in": "r²SCAN", "before_relaxation": {"source": "a measured one from the Crystallography Open Database", "space_group": "P2_1/c", "cell": {"a": 11.748, "b": 6.973, "c": 16.204, "beta": 103.9}, "sites": [["Cs", "4e", 0.0506, 0.0391, 0.3395], ["Cs", "4e", 0.3425, 0.6576, 0.4253], ["Ru", "4e", 0.2947, 0.1618, 0.5986], ["O", "4e", 0.1482, 0.175, 0.0485], ["O", "4e", 0.2378, 0.665, 0.7502], ["O", "4e", 0.4917, 0.576, 0.1669], ["N", "4e", 0.4128, 0.02, 0.6401], ["H", "4e", 0.085, 0.138, 0.074], ["H", "4e", 0.133, 0.123, 0.999], ["H", "4e", 0.224, 0.725, 0.197], ["H", "4e", 0.287, 0.54, 0.731], ["Cl", "4e", 0.0525, 0.5305, 0.3799], ["Cl", "4e", 0.1754, 0.6105, 0.0569], ["Cl", "4e", 0.2359, 0.1737, 0.728], ["Cl", "4e", 0.3371, 0.1679, 0.4627], ["Cl", "4e", 0.3995, 0.0482, 0.1323]]}}, "notes_on_the_results": {"notes": ["DFT reaches this structure both by itself and after a learned potential has taken the relaxation's first steps. No distortion of lower symmetry was looked for, except any that an order of spins or orbitals brings, so the crystal may be unstable against one.", "The formation energy is relative to bcc Cs, hcp Ru, O₂ molecules, N₂ molecules, H₂ molecules and Cl₂ molecules.", "The relaxed crystal is itself among the listed phases, one from the Materials Project, and the Materials Project or the COD lists a sample in its space group.", "No moments survive from a start with parallel spins.", "The band gap is direct, at Γ. The valence bands are as high at the zone-boundary point k = (0.5, 0, 0), to within 0.01 eV. Here k is in the reciprocal axes of the conventional cell."]}, "run_times": {"relaxation_and_ground_state": ["The learned potential PET-MAD, first guess at the structure, which DFT may not use (64 atoms): 20 s on 4 vCPUs (AMD EPYC).", "r²SCAN single point, 3 runs (64 atoms): from 25 s (8 k-points, spin-polarised) to 36 s (36 k-points) on 16 vCPUs (AMD EPYC), summing to 90 s.", "r²SCAN relaxation, 2 runs (64 atoms): 36 s (9 k-points, 9 steps) and 37 s (8 k-points, 8 steps) on 16 vCPUs (AMD EPYC).", "r²SCAN single point with band energies, 2 runs (64 atoms, 8 k-points): 24 s (bands at 14 k-points) and 59 s (bands at 55 k-points) on 16 vCPUs (AMD EPYC).", "Together these used 67 vCPU-minutes."]}}